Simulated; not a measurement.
{"formula": "WNi3Pt12", "space_group": "P4/mmm", "property": "relaxed structure and formation energy", "method": {"name": "r²SCAN", "program": "our DFT code", "known_error": "On magnetic metals in our tests, it missed measured formation enthalpies by 0.08 eV per atom and volumes by 2% on average. Its competing phases and elements may have used any of our builds. Put on one zero, their energies agreed within 0.13 meV per atom in nine of ten, but about one magnetic run in fifty ended in another state."}, "notes": ["A learned potential took the relaxation's first steps, and DFT finished it. No distortion of lower symmetry was looked for, except any that an order of spins or orbitals brings, so the crystal may be unstable against one.", "The values with spin–orbit coupling rest on a further run, with no atom moved and the spins started along c. All the others leave it out. In our tests on six compounds, our DFT code and VASP differed by 0.01 eV per atom on average in the coupling's effect on the formation energy.", "The hull is built from a list of measured and predicted phases of these elements, in the same method. Most of those were relaxed by a learned potential and then loosely by DFT, which in a few left the potential's cell as it was.", "In our tests the cohesive energies of 22 transition metals missed by 0.4 eV per atom on average, and a compound carries its elements' errors in proportion.", "The states at the Fermi level are averaged over about 0.1 eV.", "A label such as Ni1 counts that element's sites, in the structure's order.", "The formation energy is relative to bcc W, ferromagnetic fcc Ni and fcc Pt.", "Our list of phases has no other structure of this formula, so none was compared.", "r²SCAN can give a metal moments that are too large, or that the real one lacks, and can choose the wrong order."], "structure": {"cell": {"a": 3.888, "c": 15.405}, "sites": [["W", "1a", 0, 0, 0], ["Ni", "1b", 0, 0, 0.5], ["Ni", "2g", 0, 0, 0.2548], ["Pt", "1c", 0.5, 0.5, 0], ["Pt", "1d", 0.5, 0.5, 0.5], ["Pt", "2h", 0.5, 0.5, 0.2521], ["Pt", "4i", 0, 0.5, 0.1255], ["Pt", "4i", 0, 0.5, 0.3767]], "relaxed_in": "r²SCAN", "before_relaxation": {"source": "a calculated one from the Alexandria database", "space_group": "P4/mmm", "cell": {"a": 3.918, "c": 15.552}, "sites": [["W", "1a", 0, 0, 0], ["Ni", "1b", 0, 0, 0.5], ["Ni", "2g", 0, 0, 0.2563], ["Pt", "1c", 0.5, 0.5, 0], ["Pt", "1d", 0.5, 0.5, 0.5], ["Pt", "2h", 0.5, 0.5, 0.252], ["Pt", "4i", 0, 0.5, 0.1255], ["Pt", "4i", 0, 0.5, 0.3766]]}}, "values": {"formation_energy_eV_per_atom": -0.134, "energy_above_hull_meV_per_atom": 40, "cohesive_energy_eV_per_atom": 5.76, "band_gap_eV": 0.0, "states_at_fermi_level_per_eV_per_atom": 1.0, "unenhanced_sommerfeld_coefficient_mJ_per_K2_per_mol_of_atoms": 2.37, "density_g_per_cm3": 19.26, "volume_Å3_per_atom": 14.55, "magnetic_order": "antiferromagnetic", "kind_of_order_is_decided_in_this_method": true, "net_moment_μB_per_formula_unit": 0.0, "formation_energy_with_spin_orbit_eV_per_atom": -0.121, "band_gap_with_spin_orbit_eV": 0.0, "states_at_fermi_level_with_spin_orbit_per_eV_per_atom": 1.07, "dimensions_of_bonding": 3, "is_polar": false, "nearest_neighbours_Å": {"Ni–Pt": 2.7, "Pt–Pt": 2.72, "W–Pt": 2.74}, "neighbours": {"W": "12 Pt (8 at 2.74 and 4 at 2.75 Å) [cuboctahedron]", "Ni1 and Ni2": "12 Pt at 2.70 to 2.78 Å [cuboctahedron]", "Pt1": "8 Pt at 2.74 Å and 4 W at 2.75 Å [cuboctahedron]", "Pt2": "8 Pt at 2.72 Å and 4 Ni at 2.75 Å [cuboctahedron]", "Pt3": "8 Pt (4 at 2.73 and 4 at 2.75 Å) and 4 Ni at 2.75 Å [cuboctahedron]", "Pt4": "2 W at 2.74 Å, 8 Pt (2 at 2.74 and 6 at 2.75 Å) and 2 Ni at 2.78 Å [cuboctahedron]", "Pt5": "4 Ni (2 at 2.70 and 2 at 2.72 Å) and 8 Pt (2 at 2.72, 2 at 2.73 and 4 at 2.75 Å) [cuboctahedron]"}, "shortest_distances_of_other_pairs_Å": {"Ni–Ni": 3.78, "W–W": 3.89, "W–Ni": 3.93}, "lowest_mixture_of_other_formulas": [{"formula": "WPt8", "space_group": "I4/mmm", "share_of_atoms": 0.562, "formation_energy_eV_per_atom": -0.208, "structure_is_from": "OQMD"}, {"formula": "NiPt", "space_group": "P4/mmm", "share_of_atoms": 0.25, "formation_energy_eV_per_atom": -0.132, "structure_is_from": "the Materials Project"}, {"formula": "NiPt2", "space_group": "I4/mmm", "share_of_atoms": 0.188, "formation_energy_eV_per_atom": -0.125, "structure_is_from": "Alexandria"}], "energy_above_that_mixture_meV_per_atom": 40}, "run_times": {"relaxation_and_ground_state": ["The learned potential PET-OMat, first guess at the structure, which DFT may not use (16 atoms): 9 s on 4 vCPUs (AMD EPYC).", "Our DFT code, r²SCAN single point, 5 runs (16 atoms): from 25 s (196 k-points, light settings) to 1.8 min (196 k-points, spin-polarised, light settings) on 4 vCPUs (Intel Xeon), summing to 4.5 min.", "Our DFT code, r²SCAN single point, 12 runs (spin-polarised): from 20 s (16 atoms, 256 k-points, light settings) to 2.7 min (32 atoms, 432 k-points) on 16 vCPUs (Intel Xeon), summing to 12 min.", "Our DFT code, r²SCAN relaxation, 2 runs (spin-polarised): 57 s (16 atoms, 196 k-points, 4 steps) and 3.3 min (32 atoms, 432 k-points, 5 steps) on 16 vCPUs (Intel Xeon).", "Our DFT code, r²SCAN single point (16 atoms, 196 k-points, spin-polarised, light settings): 1.9 min on 4 vCPUs (Intel Xeon).", "Our DFT code, r²SCAN single point (32 atoms, 98 k-points, spin-polarised, light settings): 2.8 min on 16 vCPUs (Intel Xeon).", "Our DFT code, r²SCAN single point with band energies (32 atoms, 432 k-points, bands at 69 k-points, spin-polarised): 2.9 min on 16 vCPUs (Intel Xeon).", "Our DFT code, r²SCAN single point with density of states (32 atoms, 50 k-points, 400-point k-mesh for the density of states, spin-polarised): 73 s on 16 vCPUs (Intel Xeon).", "Our DFT code, r²SCAN+SOC single point with density of states (32 atoms, 50 k-points, 400-point k-mesh for the density of states): 7.8 min on 16 vCPUs (Intel Xeon).", "Together these used 8.6 vCPU-hours."]}}